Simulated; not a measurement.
{"property": "charge levels of a point defect", "host": "silicon", "formula": "Si", "space_group": "Fd-3m", "defect": "Zn on a site of Si", "symbol": "Zn_Si", "method": "The defects' values and the gaps are calculated by DFT, and not measured. The main ones are the hybrid HSE06's, with r²SCAN's beside them where those were obtained. The program is the DFT code, a plane-wave PAW code, at 420 eV, with one mean-value k-point in each supercell. In every functional the cell is held at r²SCAN's lattice, and the host's sites and the distances between them are r²SCAN's. At each charge r²SCAN relaxed many starts in the small cell (sites, bonds made or broken, spins and random moves), and the best of those in the main cell. HSE06 then relaxed the best few at the charges that might be stable, with further starts where a carrier might settle on one atom. In the main cell the lowest states' energies add r²SCAN's change from that k-point to a 2×2×2 mesh. Charged cells have Kumagai and Oba's correction (Phys. Rev. B 89, 195205), by our own code, with the static permittivity. Band edges are the perfect crystal's in the same functional, a hybrid's from a coarse mesh plus r²SCAN's change to a fine one, and they aren't shifted to the measured gap. As a check of the size, r²SCAN's lowest structures were relaxed again in the large cell. There is no spin–orbit coupling, dispersion term or vibrational energy. Each run's spin is collinear and fixed. Open shells with no net spin were tried only on dangling bonds in a covalent crystal, or where some moments had turned over by themselves. Holes on separate anions were mostly tried only with parallel spins, so their net spin is undecided.", "known_error": "Against 60 measured levels of pairs, most of them in Si and none a deep one in an oxide, this method's HSE06 missed by 0.09 eV on average and by at most 0.42, so close levels or spins may be in the wrong order, and 14 of the 60 came out metastable or at or beyond a band's edge. Against 18 measured binding energies HSE06 missed by 0.21 eV on average and by at most 0.74, nearly always binding too strongly. Other functionals' values weren't checked against measurements. Levels in wide-gap oxides and nitrides are probably less sure, since they move with the share of exact exchange. The large cell moved about 95% of r²SCAN's levels and bindings by 0.09 eV or less, though it tends to move a layered host's further. Searching 61 defects again, with three times the random moves, found a lower state in HSE06 for 5 of them, by 0.2 to 0.5 eV, and at 7 of 183 stable charges.", "definitions": "Each charge has the lowest sites, shape and spin that were found for it, so a level may join states on unlike sites. Levels are thermodynamic. Stable charges, structures and unlabelled values are HSE06's. A level at or just beyond an edge is of a localised state, and may lie inside the real gap, above all where HSE06's is too narrow. Another functional's values are for the same charges, from its own valence band, and may lie outside its own gap. They're left out where no such state was obtained in it, or its lowest isn't counted. A state isn't counted if a carrier has over 30% of its weight spread on the far half of the atoms, so shallow, hydrogen-like levels are missing, and such a donor or acceptor shows as charged across the gap. Nor is one in which the host breaks down at an extreme charge, by joining its anions with more holes than the parts bring or by further atoms leaving their sites, though most that have a milder charge's shape do count, as do most pairs with v_O at +2. Such states weren't searched in full. A state's energy is its cell's less the perfect cell's, with its electrons exchanged at the valence band's top and no reservoir for its atoms. Its nearest atoms are in Å from its middle. An atom's moment is the spin in its share of the cell, which can be a neighbour's dangling bond's. A small v is a vacancy.", "notes_with_values_in_HSE06_unless_they_name_another_method": ["Some of these results are doubtful; see the notes after them."], "band_gap_eV": {"HSE06": 1.14, "r2SCAN": 0.77}, "stable_charges_in_HSE06": [0, -1, -2], "charge_transition_levels": [{"transition": "(0/-1)", "above_valence_band_eV": {"HSE06": 0.32, "r2SCAN": 0.18, "r2SCAN_in_the_large_cell": 0.2}, "below_conduction_band_in_HSE06_eV": 0.83}, {"transition": "(-1/-2)", "above_valence_band_eV": {"HSE06": 0.63, "r2SCAN": 0.45, "r2SCAN_in_the_large_cell": 0.46}, "below_conduction_band_in_HSE06_eV": 0.52}], "levels_at_or_just_beyond_an_edge_in_HSE06": [{"transition": "(+1/0)", "above_valence_band_eV": {"HSE06": 0.01, "r2SCAN": -0.06, "r2SCAN_in_the_large_cell": -0.04}, "below_conduction_band_in_HSE06_eV": 1.14}], "states": [{"method": "HSE06, with r²SCAN's change to the finer mesh in its energy", "charge": 2, "stable_for_fermi_levels_eV": null, "net_spin_μB": 0, "structure": "One Zn lies on a 4-fold site of Si, with 4 Si at 2.32 to 2.50 Å.", "energy_eV": {"HSE06": -2679.906}, "of_which_Kumagai_Oba_correction_eV": 0.266}, {"method": "HSE06, with r²SCAN's change to the finer mesh in its energy", "charge": 1, "stable_for_fermi_levels_eV": null, "net_spin_μB": 3, "structure": "One Zn lies on a 4-fold site of Si, with 4 Si at 2.45 to 2.50 Å. Its largest moments, in μB, are 0.41 on Zn, 0.33 on Si, 0.26 on Si, 0.26 on Si and 0.25 on Si.", "energy_eV": {"HSE06": -2680.215}, "of_which_Kumagai_Oba_correction_eV": 0.077}, {"method": "HSE06, with r²SCAN's change to the finer mesh in its energy", "charge": 0, "stable_for_fermi_levels_eV": [0.01, 0.32], "net_spin_μB": 2, "structure": "One Zn lies on a 4-fold site of Si, with 4 Si at 2.34 to 2.45 Å. Its largest moments, in μB, are 0.27 on Zn, 0.25 on Si, 0.25 on Si and 0.25 on Si.", "energy_eV": {"HSE06": -2680.206}, "of_which_Kumagai_Oba_correction_eV": 0, "nearest_atoms": ["Zn 0.00 0.00 0.00", "Si -1.35 -1.35 1.35", "Si 1.46 -1.31 -1.47", "Si 1.46 1.47 1.31", "Si -1.31 1.47 -1.47"], "next_state_found": {"method": "HSE06, with r²SCAN's change to the finer mesh in its energy", "higher_by_eV": {"HSE06": 0.1}, "net_spin_μB": 0, "structure": "One Zn lies on a 4-fold site of Si, with 4 Si at 2.34 to 2.56 Å."}}, {"method": "HSE06, with r²SCAN's change to the finer mesh in its energy", "charge": -1, "stable_for_fermi_levels_eV": [0.32, 0.63], "net_spin_μB": 1, "structure": "One Zn lies on a 4-fold site of Si, with 4 Si at 2.35 to 2.50 Å. Its largest moments, in μB, are 0.31 on Si and 0.14 on Zn.", "energy_eV": {"HSE06": -2679.89}, "of_which_Kumagai_Oba_correction_eV": 0.109, "nearest_atoms": ["Zn 0.00 0.00 0.00", "Si -1.31 -1.44 1.31", "Si -1.30 1.30 -1.48", "Si 1.48 1.29 1.30", "Si 1.46 -1.41 -1.46"]}, {"method": "HSE06, with r²SCAN's change to the finer mesh in its energy", "charge": -2, "stable_for_fermi_levels_eV": [0.63, 1.14], "net_spin_μB": 0, "structure": "One Zn lies on a 4-fold site of Si, with 4 Si at 2.35 Å.", "energy_eV": {"HSE06": -2679.263}, "of_which_Kumagai_Oba_correction_eV": 0.411, "nearest_atoms": ["Zn 0.00 0.00 0.00", "Si 1.35 1.35 1.37", "Si -1.37 1.35 -1.35", "Si 1.35 -1.37 -1.35", "Si -1.36 -1.36 1.36"]}], "search": {"charges_tried": [-4, -3, -2, -1, 0, 1, 2, 3, 4], "r2SCAN_relaxations_in_the_small_cell": 372, "r2SCAN_relaxations_in_the_main_cell": 16, "HSE06_relaxations": 9}, "host_crystal": {"lattice": "relaxed in r²SCAN", "primitive_cell_Å": ["0.0000 2.7221 -2.7221", "-2.7221 -2.7221 0.0000", "0.0000 2.7221 2.7221"], "atoms_Å": ["Si -2.0415 0.6805 -2.0416", "Si -0.6805 2.0416 2.0416"], "static_permittivity_in_r2SCAN_xx_yy_zz": [11.7, 11.7, 11.7], "supercells": {"small": {"atoms": 64, "nearest_image_Å": 10.9}, "main": {"atoms": 216, "nearest_image_Å": 16.3, "matrix": [[-3, -6, -3], [-3, 0, 3], [-3, 0, -3]], "k_point": [0.23, -0.23, -0.25]}, "large": {"atoms": 512, "nearest_image_Å": 21.8}}}, "notes_on_the_results": {"notes_with_values_in_HSE06_unless_they_name_another_method": ["Zn_Si(+1) has another spin within 0.1 eV, so its spin is undecided."]}, "run_times": ["search of many r²SCAN relaxations, four at a time, in the small cell, 9 runs (64 atoms): 177 to 748 s each on 16 vCPUs (AMD EPYC).", "r²SCAN relaxation, in the main cell, 17 runs: 70 to 574 s each on 8 vCPUs (AMD EPYC).", "HSE06 band edges, in the primitive cell (2 atoms): 7 s on 32 vCPUs (AMD EPYC).", "r²SCAN band edges, in the primitive cell, 2 runs (2 atoms): 6 to 14 s each on 32 vCPUs (AMD EPYC).", "HSE06 relaxation, in the main cell, 10 runs: 7 to 41 s each on one H100.", "r²SCAN single point, in the main cell on 2×2×2 k-points, 16 runs: 87 to 328 s each on 16 vCPUs (AMD EPYC).", "r²SCAN single point, in the main cell, 7 runs: 57 to 148 s each on 8 vCPUs (AMD EPYC).", "r²SCAN relaxation, in the large cell: 113 s on 32 vCPUs (AMD EPYC).", "r²SCAN relaxation, in the large cell, 5 runs: 8 to 19 s each on one H100."]}